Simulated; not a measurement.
{"material": "amorphous SiO₂/largely crystalline HfO₂ with an oxide layer of 50% Dy and 50% Zr, at 3.6×10¹⁴ cations/cm²", "family": "thinner and thicker dipole layers between amorphous silica and largely crystalline hafnia", "design": {"dopant": "Dy", "codopant": "Zr", "share": 50, "cations": 4}, "added_cations_1e14_per_cm2": {"Dy": 1.81, "Zr": 1.81}, "method": "Learned potentials made this structure. NEP89 quenched the two films, and PET-MAD relaxed them, and then, with every mass set to 25 u, melted the middle of the stack at 5000 K, held it at 3200 K for 4.5 ps, cooled it to 1400 K in 9 ps and then to 100 K, and relaxed it. r²SCAN in our DFT code at 500 eV (PAW, Γ point, dipole correction) then relaxed it for up to 12 steps, towards 0.12 eV/Å. Atoms tagged 0 stayed where the potentials put them, and those tagged 2 moved as one body. The undoped stacks' and crystalline oxides' values were calculated beforehand in our DFT code, with the same PAW files. A threshold shift is the vacuum step of a blank, which is the same stack with a layer of HfO₂, less this stack's. The learned potential is poor for open 4f shells, so it melted Y in place of Dy, and only the DFT relaxation tells the two apart. There Dy is trivalent, with its 4f electrons held in the core, so their levels are left out of the gap. The blank's layer has as many cations as this one. What HSE06 adds to the blank is taken from a blank with eight. No cell was tested for whether bonds still join the silica to the hafnia.", "check_against_measurements": "At this dose the method failed its check. With La, Al and Y, mean shifts from the blank were 0.165 V off, where predicting no shift gives 0.166, though the three came out in the measured order. From the stack with no layer, which wasn't the check's zero, they were 0.05 V off. The measured values were interpolated or scaled from other doses, and the other elements and quantities are unchecked at this one. Measured with Dy alone, in other stacks: about −0.25 V from a 1 nm cap, of which an unknown share reached the interface (Van Elshocht et al., Journal of Vacuum Science and Technology B 27, 209, 2009). No measured shift was compared for Zr.", "limits": "There is no silicon channel, gate metal or fixed charge, and the layer was put at the interface by hand. The potentials have no explicit long-range electrostatics. PET-MAD's energies favour large dipoles more than r²SCAN's do, so it probably exaggerates differences between layers. The slab's free faces can set its gap. The melt's height is fixed by an assumed volume for each oxide, which the added thickness mostly repeats.", "note": "This is one small glass. Its step scatters from glass to glass by 0.6 to 1.2 V, depending on the layer, so only the mean of many is a prediction. A state's shares are as our DFT code divides it among the atoms, and another division would give other shares.", "caution": "Some of these results are doubtful; see the notes after them.", "zero_of_the_shifts": "The blank only adds HfO₂ to HfO₂, which should shift nothing, yet its vacuum step lies 0.21 ± 0.05 V from that of the stack with no layer, for an unknown cause. So the zero of these shifts is unsure by about that much, and those from the blank were mostly more negative than the measured ones. This layer's mean shift is negative from the blank and positive from the stack with no layer, so the calculation doesn't show which way it moves a threshold.", "threshold_shift_of_all_cells_V": {"mean": -0.064, "standard_error": 0.065, "cells": 128, "mean_from_the_stack_with_no_layer": 0.15}, "r2SCAN": {"vacuum_step_hafnia_less_silica_eV": -2.278, "slab_gap_eV": 3.953, "highest_filled_state_shares": {"O": 0.95, "Si": 0.03, "Hf": 0.0, "Dy": 0.02, "Zr": 0.0}, "lowest_empty_state_shares": {"O": 0.4, "Si": 0.0, "Hf": 0.6, "Dy": 0.0, "Zr": 0.0}, "threshold_shift_V": 0.923, "largest_force_left_eV_per_angstrom": 0.065, "dopants": {"Dy": {"effective_coordination_number": 5.2, "oxygen_bond_angstrom": 2.221, "share_of_its_oxygens_on_Si": 0.58, "share_of_its_oxygens_on_Hf": 0.75}, "Zr": {"effective_coordination_number": 5.14, "oxygen_bond_angstrom": 2.06, "share_of_its_oxygens_on_Si": 0.5, "share_of_its_oxygens_on_Hf": 0.6}}, "Si_O_Si_bridges": 38, "oxygens_on_one_Si": 20, "O_O_bonds": 0}, "structure_from_the_learned_potentials": {"cell_angstrom": [10.5, 10.5, 28.0], "elements": "O O O O O O Si Si O Si Si O Si Si O O O Si O O O O O Si O Si O O O O O O Si O O Si Si Si O Si O O O O Si O O O Si O O Si Si Si O Si O O O Si O Si O O O Si O O O Si O O O Hf O Hf O O Hf O O O O O Hf Hf O O O O O O Hf O Hf O O O O Hf O O O O O O Hf Hf Hf Hf O O Hf O O O Hf Hf O O O Hf O O O Hf Hf Hf O Hf O O O Hf Hf O O Hf O O O O O Hf Dy O O O O O Dy Zr O Zr O", "tags": "01001011010111000000111110000110010111011001010100001110001000111111111121122112221212221211211211112221111212112222212221212222212112111211211111111111111", "positions_angstrom": [[6.141, 8.973, 7.491], [10.24, 4.396, 11.866], [9.391, 1.949, 9.251], [10.166, 5.298, 6.445], [0.748, 7.599, 9.989], [6.963, 2.756, 8.604], [8.341, 3.195, 9.333], [1.471, 2.084, 15.984], [1.742, 6.793, 5.673], [4.05, 8.615, 10.723], [8.683, 5.002, 7.051], [8.881, 0.359, 11.305], [8.828, 3.738, 12.223], [4.399, 8.98, 13.732], [5.403, 3.307, 6.646], [3.148, 7.397, 7.85], [1.824, 9.548, 8.174], [3.17, 6.574, 6.445], [3.683, 3.306, 8.624], [4.172, 9.455, 9.24], [4.424, 7.102, 10.312], [0.787, 1.06, 12.371], [1.957, 4.302, 10.44], [3.384, 3.49, 10.202], [2.529, 8.723, 11.318], [0.199, 6.823, 6.196], [8.494, 9.266, 6.767], [4.538, 7.1, 5.717], [6.724, 8.22, 5.196], [4.526, 4.491, 10.816], [2.064, 3.876, 13.051], [7.877, 6.436, 6.83], [0.592, 8.653, 8.761], [3.443, 2.079, 10.91], [10.077, 9.801, 9.245], [9.038, 0.414, 9.697], [1.21, 7.794, 11.528], [3.419, 9.068, 18.239], [7.638, 0.006, 9.005], [6.938, 5.989, 12.59], [9.354, 10.464, 13.901], [3.407, 5.007, 6.697], [8.854, 4.558, 8.625], [1.529, 6.323, 12.271], [5.357, 8.448, 6.134], [7.869, 4.707, 13.046], [4.016, 9.436, 6.476], [4.058, 0.105, 13.966], [8.147, 7.855, 5.985], [7.968, 3.675, 6.366], [6.979, 1.038, 6.658], [7.304, 10.127, 7.479], [5.044, 4.673, 14.404], [5.277, 5.744, 10.14], [10.081, 2.775, 18.491], [4.506, 4.257, 7.612], [0.11, 7.644, 7.597], [5.345, 5.358, 8.526], [7.806, 7.255, 13.115], [3.329, 9.028, 7.925], [9.567, 7.525, 5.217], [6.842, 2.643, 6.994], [8.024, 3.375, 10.886], [2.795, 1.976, 15.153], [4.867, 8.962, 12.116], [9.756, 0.849, 12.561], [5.452, 5.746, 13.237], [0.035, 2.399, 15.363], [6.676, 5.995, 10.961], [1.348, 4.69, 11.898], [0.059, 8.447, 12.422], [5.077, 5.603, 17.462], [10.364, 3.661, 22.802], [1.936, 6.47, 14.915], [3.431, 7.823, 19.316], [10.362, 10.352, 21.277], [5.113, 9.233, 20.99], [6.323, 4.733, 15.38], [5.362, 7.006, 18.764], [5.112, 6.511, 20.79], [5.113, 3.982, 20.98], [6.86, 3.662, 22.8], [3.295, 2.576, 18.746], [8.612, 9.237, 20.984], [3.421, 4.382, 17.398], [6.862, 5.1, 21.27], [10.365, 6.468, 22.742], [10.36, 1.218, 22.754], [6.91, 5.493, 19.168], [1.612, 9.232, 20.985], [8.39, 8.736, 15.801], [3.096, 5.263, 19.164], [1.612, 7.759, 22.374], [3.495, 10.477, 19.058], [10.079, 4.223, 16.718], [8.613, 3.987, 20.988], [5.202, 0.446, 16.954], [10.372, 0.255, 19.155], [8.306, 3.176, 16.326], [8.503, 1.404, 18.716], [5.12, 1.261, 20.793], [8.612, 6.514, 20.788], [3.359, 8.908, 22.804], [7.093, 7.919, 18.11], [4.766, 8.566, 17.452], [6.892, 2.719, 18.599], [6.528, 9.329, 16.415], [1.612, 2.513, 22.379], [8.681, 6.695, 18.698], [5.112, 7.761, 22.377], [3.631, 5.072, 15.176], [6.747, 0.781, 15.021], [10.365, 5.098, 21.271], [3.363, 6.465, 22.746], [1.617, 6.509, 20.788], [10.361, 8.909, 22.801], [3.362, 10.346, 21.276], [5.127, 1.562, 18.616], [6.862, 6.468, 22.745], [6.863, 8.91, 22.803], [8.614, 1.266, 20.793], [1.325, 1.811, 18.797], [1.614, 3.98, 20.984], [2.007, 8.744, 17.553], [3.364, 3.659, 22.801], [3.363, 5.098, 21.271], [8.612, 7.764, 22.372], [5.114, 2.514, 22.375], [3.365, 1.217, 22.745], [6.764, 4.342, 17.24], [1.608, 1.259, 20.796], [2.157, 6.103, 16.938], [8.533, 5.519, 17.111], [6.863, 10.352, 21.278], [4.866, 1.538, 15.216], [10.241, 7.922, 18.476], [8.981, 2.302, 13.076], [8.613, 2.514, 22.379], [5.644, 8.731, 14.796], [8.771, 0.517, 16.915], [6.867, 1.219, 22.753], [10.469, 5.442, 18.978], [4.98, 3.003, 16.898], [1.585, 6.859, 18.702], [2.71, 1.815, 12.816], [0.344, 5.217, 15.24], [1.343, 0.819, 17.004], [6.843, 0.197, 19.148], [4.932, 3.087, 13.94], [1.588, 3.368, 17.048], [10.454, 9.411, 16.949], [9.282, 8.296, 13.99], [0.438, 7.939, 15.168], [8.545, 1.557, 15.168], [3.211, 7.936, 14.151]]}, "structure_after_r2SCAN": {"cell_angstrom": [10.5, 10.5, 28.0], "elements": "O O O O O O Si Si O Si Si O Si Si O O O Si O O O O O Si O Si O O O O O O Si O O Si Si Si O Si O O O O Si O O O Si O O Si Si Si O Si O O O Si O Si O O O Si O O O Si O O O Hf O Hf O O Hf O O O O O Hf Hf O O O O O O Hf O Hf O O O O Hf O O O O O O Hf Hf Hf Hf O O Hf O O O Hf Hf O O O Hf O O O Hf Hf Hf O Hf O O O Hf Hf O O Hf O O O O O Hf Dy O O O O O Dy Zr O Zr O", "tags": "01001011010111000000111110000110010111011001010100001110001000111111111121122112221212221211211211112221111212112222212221212222212112111211211111111111111", "positions_angstrom": [[6.141, 8.973, 7.491], [10.268, 4.59, 11.76], [9.391, 1.949, 9.251], [10.166, 5.298, 6.445], [0.798, 7.608, 9.992], [6.963, 2.756, 8.604], [8.342, 3.196, 9.314], [1.537, 2.426, 15.823], [1.742, 6.793, 5.673], [4.1, 8.657, 10.71], [8.683, 5.002, 7.051], [8.786, 0.389, 11.294], [8.859, 3.932, 12.123], [4.509, 9.248, 13.654], [5.403, 3.307, 6.646], [3.148, 7.397, 7.85], [1.824, 9.548, 8.174], [3.17, 6.574, 6.445], [3.683, 3.306, 8.624], [4.172, 9.455, 9.24], [4.442, 7.128, 10.339], [0.724, 1.119, 12.063], [2.057, 4.397, 10.448], [3.46, 3.543, 10.212], [2.585, 8.777, 11.318], [0.199, 6.823, 6.196], [8.494, 9.266, 6.767], [4.538, 7.1, 5.717], [6.724, 8.22, 5.196], [4.626, 4.521, 10.816], [1.995, 3.818, 13.008], [7.877, 6.436, 6.83], [0.592, 8.653, 8.761], [3.529, 2.137, 10.928], [10.077, 9.801, 9.245], [9.031, 0.412, 9.688], [1.285, 7.833, 11.512], [3.462, 9.522, 18.131], [7.638, 0.006, 9.005], [7.009, 6.206, 12.47], [9.426, 10.685, 13.852], [3.407, 5.007, 6.697], [8.854, 4.558, 8.625], [1.652, 6.387, 12.299], [5.357, 8.448, 6.134], [7.912, 4.908, 12.959], [4.016, 9.436, 6.476], [4.176, 0.371, 13.832], [8.147, 7.855, 5.985], [7.968, 3.675, 6.366], [6.979, 1.038, 6.658], [7.304, 10.127, 7.479], [5.102, 5.085, 14.322], [5.324, 5.794, 10.117], [10.1, 3.241, 18.256], [4.506, 4.257, 7.612], [0.11, 7.644, 7.597], [5.345, 5.358, 8.526], [7.867, 7.476, 12.995], [3.329, 9.028, 7.925], [9.567, 7.525, 5.217], [6.842, 2.643, 6.994], [8.021, 3.469, 10.849], [2.856, 2.17, 15.012], [4.947, 9.11, 12.047], [9.723, 0.997, 12.446], [5.493, 6.068, 13.078], [0.079, 2.671, 15.198], [6.762, 6.118, 10.845], [1.393, 4.754, 11.887], [0.148, 8.491, 12.423], [5.104, 6.008, 17.381], [10.406, 4.186, 22.691], [1.96, 6.858, 14.789], [3.472, 8.295, 19.219], [10.404, 10.876, 21.166], [5.154, 9.758, 20.878], [6.36, 5.325, 15.299], [5.39, 7.447, 18.641], [5.154, 7.036, 20.679], [5.155, 4.507, 20.869], [6.902, 4.187, 22.688], [3.308, 3.044, 18.589], [8.654, 9.762, 20.873], [3.442, 4.814, 17.279], [6.904, 5.625, 21.159], [10.406, 6.992, 22.631], [10.402, 1.743, 22.643], [6.96, 5.952, 19.046], [1.653, 9.757, 20.874], [8.453, 9.027, 15.719], [3.127, 5.744, 19.042], [1.653, 8.284, 22.263], [3.553, 10.944, 18.927], [10.095, 4.537, 16.379], [8.655, 4.512, 20.877], [5.315, 0.88, 16.836], [10.403, 0.758, 19.054], [8.284, 3.566, 16.015], [8.548, 1.83, 18.596], [5.162, 1.786, 20.682], [8.654, 7.039, 20.676], [3.401, 9.432, 22.693], [7.136, 8.338, 17.991], [4.805, 9.012, 17.341], [6.965, 3.161, 18.428], [6.61, 9.704, 16.307], [1.654, 3.038, 22.268], [8.752, 7.101, 18.579], [5.153, 8.286, 22.266], [3.654, 5.451, 15.048], [6.787, 1.045, 14.844], [10.406, 5.623, 21.16], [3.405, 6.99, 22.635], [1.658, 7.034, 20.677], [10.402, 9.434, 22.69], [3.404, 10.871, 21.165], [5.181, 2.023, 18.468], [6.903, 6.993, 22.634], [6.904, 9.435, 22.692], [8.655, 1.791, 20.682], [1.339, 2.283, 18.655], [1.656, 4.504, 20.873], [2.057, 9.174, 17.44], [3.405, 4.184, 22.69], [3.405, 5.622, 21.16], [8.653, 8.289, 22.261], [5.156, 3.039, 22.264], [3.407, 1.742, 22.634], [6.82, 4.791, 17.104], [1.65, 1.784, 20.685], [2.097, 6.46, 16.816], [8.656, 5.845, 17.025], [6.904, 10.877, 21.167], [4.932, 1.895, 15.07], [10.267, 8.369, 18.31], [9.046, 2.485, 12.958], [8.654, 3.038, 22.268], [5.742, 9.0, 14.716], [8.732, 0.866, 16.813], [6.908, 1.744, 22.642], [10.509, 5.96, 19.022], [5.026, 3.427, 16.762], [1.619, 7.308, 18.59], [2.614, 1.759, 12.709], [0.338, 5.585, 14.945], [1.379, 1.227, 16.916], [6.878, 0.679, 19.057], [5.1, 3.487, 13.934], [1.633, 3.768, 16.794], [10.503, 9.816, 16.77], [9.306, 8.518, 13.925], [0.492, 8.298, 15.135], [8.55, 1.854, 15.028], [3.267, 8.278, 14.092]]}, "notes_on_the_results": {"known_limit": "Where our DFT code holds a lanthanide's 4f shell in the core, it uses pslibrary's PAW files with an added f projector. That projector was set by agreement with VASP, so a repeat in VASP isn't wholly independent. "}, "run_times": ["melt and quench of 2 cells with the learned potential PET-MAD, 64 runs (155 atoms): 1,913 to 5,503 s each on 4 vCPUs (AMD EPYC, Intel Xeon).", "r²SCAN relaxation in our DFT code, 128 runs (155 atoms): 96 to 713 s each on 16 vCPUs (AMD EPYC, Intel Xeon).", "HSE06 single point in our DFT code, 4 runs (155 atoms): 552 to 812 s each on 16 vCPUs (AMD EPYC)."]}